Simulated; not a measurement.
{"formula": "Ba3Zn2Ge3", "space_group": "Cmcm", "property": "electric field gradients and quadrupole couplings", "method": {"name": "r²SCAN", "program": "dft", "known_error": "In our tests on 74 crystals, 83 quadrupole couplings of various elements lay typically 10% from the measured ones, and within 25% four times in five, though small ones can be far off."}, "notes": ["The gradients are for atoms at rest. Vzz is the tensor's principal value of largest size. A coupling is the size of eQVzz/h, for the isotope's tabulated quadrupole moment Q (Stone, IAEA, INDC(NDS)-0833, 2021). A site's number counts its element's sites in the structure's order."], "caution": "Some of these results are doubtful; see the notes after them.", "structure": {"cell": {"a": 4.998, "b": 11.104, "c": 15.719}, "sites": [["Ba", "4c", 0, 0.1032, 0.25], ["Ba", "8f", 0, 0.3966, 0.1081], ["Zn", "8f", 0, 0.2942, 0.5941], ["Ge", "4c", 0, 0.7954, 0.25], ["Ge", "8f", 0, 0.1116, 0.0298]], "relaxed_in": "r²SCAN", "starting_structure": "a guess, made by putting other elements into a known structure and scaling its cell"}, "values": {"sites": {"Ba1": {"Vzz_1e21_V_per_m2": 2.01, "asymmetry": 0.52, "isotope": "137Ba", "quadrupole_coupling_size_MHz": 11.5, "highest_NQR_line_MHz": 5.98}, "Ba2": {"Vzz_1e21_V_per_m2": 10.0, "asymmetry": 0.34, "isotope": "137Ba", "quadrupole_coupling_size_MHz": 57.3, "highest_NQR_line_MHz": 29.2}, "Zn": {"Vzz_1e21_V_per_m2": -2.89, "asymmetry": 0.25, "Vzz_axis": "along c", "isotope": "67Zn", "quadrupole_coupling_size_MHz": 8.52, "highest_NQR_line_MHz": 2.53}, "Ge1": {"Vzz_1e21_V_per_m2": -9.51, "asymmetry": 0.58, "isotope": "73Ge", "quadrupole_coupling_size_MHz": 45.0, "highest_NQR_line_MHz": 7.3}, "Ge2": {"Vzz_1e21_V_per_m2": 6.94, "asymmetry": 0.84, "isotope": "73Ge", "quadrupole_coupling_size_MHz": 32.9, "highest_NQR_line_MHz": 5.16}}}, "ground_state": {"method": "r²SCAN", "program": "dft", "energy_above_hull_meV_per_atom": 83, "magnetic_order": "none"}, "notes_on_the_results": {"notes": ["At Ba1, Ba2, Ge1 and Ge2, a coarser mesh of k-points may change the gradient by up to a quarter, or by 0.04 × 10²¹ V/m² where it is small.", "Where the asymmetry is near 1, Vzz's sign and axis say little.", "The remaining notes are on the crystal's structure and ground state.", "The crystal's relaxation moved far from the starting structure."]}, "run_times": {"this_property": ["r²SCAN single point with electric field gradients, 2 runs (16 atoms): 36 s (240 k-points) and 49 s (480 k-points) on 16 vCPUs (Intel Xeon)."]}}